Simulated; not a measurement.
{"formula": "CsMnP", "space_group": "P4/nmm", "property": "a calculation that gave no result", "of": {"calculation": "the peeling of one layer"}, "method": {"name": "the peeling of one layer, for the crystal as relaxed in r²SCAN+rVV10", "program": "The DFT code for the ground state"}, "notes": ["Those differ slightly, which adds to the error of any difference between the runs, and can by itself fail a check.", "The remaining notes are on the crystal's structure and ground state.", "Without a U, the gap in r²SCAN+rVV10 of a compound with moments on an open d shell can be several times too narrow.", "r²SCAN+rVV10 can choose the wrong magnetic order, or give one to a crystal that really has none."], "structure": {"origin_choice": 2, "cell": {"a": 4.222, "c": 8.854}, "sites": [["Cs", "2c", 0.25, 0.25, 0.3483], ["Mn", "2a", 0.75, 0.25, 0], ["P", "2c", 0.25, 0.25, 0.8519]], "relaxed_in": "r²SCAN+rVV10", "starting_structure": "a measured one from the Crystallography Open Database"}, "ground_state": {"method": "r²SCAN+rVV10", "program": "dft", "energy_above_hull_meV_per_atom": 0, "magnetic_order": "antiferromagnetic"}, "notes_on_the_results": {"notes": ["One of the crystal's layers was to be taken out into vacuum, but its magnetic electrons settled in another state than they have in the crystal, so the two energies can't be compared."]}, "run_times": {"this_calculation": ["r²SCAN+rVV10 single point (24 atoms, 128 k-points, spin-polarised): 21 s on 16 vCPUs (AMD EPYC).", "r²SCAN+rVV10 single point (6 atoms, 64 k-points, spin-polarised, cell with vacuum): 42 s on 4 vCPUs (AMD EPYC).", "r²SCAN+rVV10 single point (6 atoms, 64 k-points, spin-polarised, cell with vacuum): 51 s on 16 vCPUs (AMD EPYC).", "Together these used 22 vCPU-minutes."]}}